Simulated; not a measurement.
{"title": "H₂O(g) → OH* + H*, at two neighbouring atoms of a step's edge (bare Si and bare Si) on otherwise H-covered 4H-SiC(000-1) with bilayer steps", "sort": "dissociative adsorption", "process": "epitaxy on 4H-SiC from the vapour, or its doping, pretreatment or contamination", "equation": "H₂O(g) → OH* + H*", "surface": "H-covered 4H-SiC(000-1) with bilayer steps: the face that ends in C, with a strip of the top bilayer, four zigzag chains wide, that runs along ⟨11-20⟩ and repeats every eight. The slab is two atomic layers thinner between the strips. The site is at the edge that ends in atoms with one dangling bond each. At the other edge, a top atom of Si is bonded to the lower terrace, and one of C bears two H. The terraces are far narrower than an off-axis wafer's, and only one of the polytype's two sorts of bilayer is on top. Each dangling bond bears H, except at the reacting site. The site is two neighbouring atoms of a step's edge (Si and Si), which are bare. What it costs to uncover a site isn't counted. In the equation, * marks a group on the surface.", "molecules": ["water"], "series": [{"series": "dissociative adsorption, as the face changes (reaction: H₂O(g) → OH* + H*; crystal: 4H-SiC; cover of the other sites: H)", "what_changes": "the face", "here": "(000-1) with bilayer steps, at two neighbouring atoms of a step's edge (bare Si and bare Si)"}, {"series": "dissociative adsorption, as the reaction changes (crystal: 4H-SiC; face: (000-1) with bilayer steps; cover of the other sites: H; at two neighbouring atoms of a step's edge (bare Si and bare Si))", "what_changes": "the reaction", "here": "H₂O(g) → OH* + H*"}, {"series": "dissociative adsorption, as the site changes (reaction: H₂O(g) → OH* + H*; crystal: 4H-SiC; face: (000-1) with bilayer steps; cover of the other sites: H)", "what_changes": "the site", "here": "at two neighbouring atoms of a step's edge (bare Si and bare Si)"}], "method": {"slab": "The slab has 6 atomic layers, and was built at the bulk's r²SCAN+rVV10 lattice constants. Its lowest two layers are held, as is the underside's ending of H. The top's reconstruction and cover were chosen, and weren't tested against others. For this record DFT relaxed all but the 96 held atoms of the slab's 230 (Si₈₀C₈₀H₇₀), in a periodic cell of 12.30 by 21.30 Å at 90° (2.62 nm²) that is 22.5 Å high.", "dft": "Plane-wave PAW DFT in our DFT code, with a cutoff of 540 eV (around which the plane waves fade out), the single k-point (0.25, 0.25), Gaussian smearing of 0.02 eV and a dipole correction. Each gas is one molecule in a box, at the same cutoff. Structures were converged on r²SCAN+rVV10's own forces, to 0.03 eV/Å unless a doubt says otherwise, by our optimiser, in which a learned potential only chooses the next point. Each energy is then a single point with a search for lower electronic states, magnetic ones included. The values in HSE06-D3(BJ), rev-vdW-DF2, RPBE and ωB97M-V are such single points on r²SCAN+rVV10's structures, and not those methods' own minima or saddles. RPBE has no dispersion term, so can put a state that dispersion binds, as it does a large adsorbed molecule, far too high.", "search": "Paths were searched with the potential PET-MAD (PET-MAD-S 1.6, learned from r²SCAN without spin), with D3(BJ) added. From 2 choices of reacting atoms it relaxed 240 poses with the bonds half made, tried to climb from 7 of them to saddles, and drove the bonds from 30 other starts, and found 30 paths, repeats included. One of the lowest paths was then tried in DFT. A path, or another reaction altogether, may exist.", "zero_point_terms": "They are harmonic, from the vibrations of 13 atoms at and around the reacting bonds, with all the others held. Each is for r²SCAN+rVV10's own states, and needn't suit a method whose value is between others.", "warnings": "The optimiser's points go through the program's interface for dynamics, which can warn of a trajectory's energy whenever the search jumps to an unrelated structure. A real change of electronic state at a given structure shows against its single point, and is then listed as a doubt."}, "known_errors": ["This sort of step missed our check against measurements. Against 3 measured activation energies of hydrides' and HCl's sticking on Si(001) and Ge(001), with zero-point terms added and the lowest of our mechanisms for each, r²SCAN+rVV10 was off by 0.33 eV on average (98% of their mean size), and too low in each. On the same structures the error was 0.26 eV (77%) in HSE06-D3(BJ), 0.21 eV (62%) in rev-vdW-DF2, 0.19 eV (57%) in RPBE. An apparent activation energy of sticking is only a rough measure of the saddle's energy from the gas.", "In 94 random steps of this kind, a second search with two to four times the tries found a path more than 0.1 eV lower, or one with no barrier, in 6, where barriers averaged 1.0 eV. Six slower ones hadn't ended, and neither search can find a mechanism that wasn't among its routes.", "On our structures, mostly of non-metals, VASP's single points repeated 133 of r²SCAN+rVV10's barriers to 0.008 eV on average (1% of their mean size), and 159 reaction energies to 0.012 eV (1%). A finer k-mesh moved such values by under 0.01 eV on average (under 1%), and by 0.17 eV at most.", "Energies are electronic ones, extrapolated to no smearing, with no zero-point, thermal or entropy terms and no spin–orbit coupling. They hold for this slab and coverage, and the slab's size wasn't varied for this case."], "doubts": ["Some of these results are doubtful; see the notes after them."], "reacting_bonds": {"where_the_product's_search_began": "OH goes to a surface Si atom and H to the other", "bonds_to_form": ["O231–Si19", "H232–Si18"], "bonds_to_break": ["O231–H232"]}, "outcome": "No path for this step was found, so the barrier is unknown. One search ended thus: “The path has a hump, at which no saddle was found.” The product is the lowest that a separate search with the potential found, relaxed by DFT.", "values": [{"quantity": "barrier", "definition": "No path was found.", "eV": null}, {"quantity": "reaction energy", "definition": "The energy of the surface after the step less that of the reactants apart. It's negative where the step releases energy.", "eV": {"r²SCAN+rVV10": -4.06, "HSE06-D3(BJ)": -4.11, "rev-vdW-DF2": -3.93, "RPBE": -3.36, "ωB97M-V": -4.52}, "agreement": "The slab's 4 methods with dispersion agree on the sign, and span 0.59 eV, or 15% of r²SCAN+rVV10's value. RPBE, without dispersion, has the same sign as r²SCAN+rVV10.", "zero_point_term_to_add_eV": {"r²SCAN+rVV10": 0.07}}], "notes": ["RPBE's values are less sure, since the program warned of the surface before the step (changed order)."], "states": {"about": "All of these are r²SCAN+rVV10's, unless a key names another method. An atom's number is its place in the cell, and a bonded neighbour is any atom within about 1.3 times the sum of the covalent radii, which at a saddle can be a mere contact. Energies count from the surface before the step, with any arriving gas far away. Stiff vibrations are the harmonic ones above 1300 cm⁻¹, of the atoms around the reacting bonds alone. Atoms' moments are Hirshfeld's. A slab's gap and edges are those of the whole thin slab at its k-points, surface states and underside included, so they aren't the material's own. Those points omit Γ, so they can overstate even the slab's gap, and serve only to compare states. Where a molecule has no bound empty level, its LUMO is a state of its box. The dipole is the whole cell's, and is positive where its positive end is on top.", "in_order": [{"state": "the surface before the step", "is": "a minimum", "stiff_vibrations_per_cm": [3013, 3014, 3022], "bonded_neighbours_Å": {"Si18": "C1 1.87, C2 1.87, C46 1.88", "Si19": "C3 1.87, C2 1.87, C47 1.88"}, "bader_charges_e": {"Si18": 2.15, "Si19": 2.15}, "moments_muB": {"cell": 2.0, "Si19": 0.6, "Si18": 0.6, "C2": 0.11}, "gap_eV": {"r²SCAN+rVV10": 1.71, "HSE06-D3(BJ)": 2.13}, "band_edges_from_the_vacuum_eV": {"r²SCAN+rVV10": {"highest_filled": -3.64, "lowest_empty": -1.94}, "HSE06-D3(BJ)": {"highest_filled": -3.94, "lowest_empty": -1.81}}, "dipole_e_Å": 2.48}, {"state": "the arriving gas", "is": "a molecule of H₂O", "lengths_Å": {"O231–H232": 0.96}, "stiff_vibrations_per_cm": [1642, 3812, 3915], "bonded_neighbours_Å": {"O231": "H232 0.96, H233 0.96", "H232": "O231 0.96"}, "bader_charges_e": {"O231": -1.14, "H232": 0.57}, "homo_lumo_gap_eV": {"r²SCAN+rVV10": 7.22, "HSE06-D3(BJ)": 7.97}}, {"state": "the surface after the step", "is": "a minimum", "energy_eV": -4.06, "lengths_Å": {"O231–Si19": 1.67, "H232–Si18": 1.49, "O231–H232": 3.06}, "stiff_vibrations_per_cm": [2155, 3001, 3006, 3007, 3831], "bonded_neighbours_Å": {"Si18": "H232 1.49, C2 1.87, C1 1.87, C46 1.88", "Si19": "O231 1.67, C2 1.85, C3 1.86, C47 1.88", "O231": "H233 0.96, Si19 1.67", "H232": "Si18 1.49"}, "bader_charges_e": {"Si18": 2.88, "Si19": 3.03, "O231": -1.43, "H232": -0.71, "sum over the atoms from the gas": -1.56}, "gap_eV": {"r²SCAN+rVV10": 3.29, "HSE06-D3(BJ)": 3.9}, "band_edges_from_the_vacuum_eV": {"r²SCAN+rVV10": {"highest_filled": -4.54, "lowest_empty": -1.25}, "HSE06-D3(BJ)": {"highest_filled": -4.94, "lowest_empty": -1.05}}, "dipole_e_Å": 2.5}]}, "structures": {"about": "Positions in Å of the reacting groups and the atoms that hold them, with the vacuum along +z. The slab is periodic in its plane, so two bonded atoms may be printed a cell apart. The minima and saddles are r²SCAN+rVV10's.", "the surface before the step": "C1 1.53 9.73 13.13; C2 4.61 9.72 13.13; C3 7.70 9.73 13.13; Si18 3.07 8.87 12.50; Si19 6.16 8.86 12.50; C46 3.07 8.88 10.62; C47 6.15 8.88 10.62", "the surface after the step": "C1 1.54 9.74 13.12; C2 4.61 9.74 13.12; C3 7.69 9.75 13.12; Si18 3.07 8.87 12.51; Si19 6.15 8.88 12.54; C46 3.07 8.87 10.63; C47 6.15 8.87 10.65; O231 6.11 7.37 13.24; H232 3.06 7.47 13.03; H233 6.98 7.03 13.49"}, "notes_on_the_results": {"doubts": ["The single point of the surface before the step has a force of 0.11 eV/Å, where the run that made its structure had 0.02.", "The program warned of the electronic state or energy of the surface before the step (changed order)."]}, "run_times": ["relaxations with the learned potential PET-MAD and D3(BJ) (230 atoms): 50 s on 8 vCPUs (Intel Xeon).", "r²SCAN+rVV10 relaxation in our DFT code, with the learned potential PET-MAD choosing the steps, 6 runs (230 to 233 atoms): 128 to 458 s each on 16 vCPUs (AMD EPYC).", "r²SCAN+rVV10 single point in our DFT code, with a search for lower electronic states, 6 runs (230 to 233 atoms): 191 to 663 s each on 16 vCPUs (AMD EPYC).", "search for the step's paths with the learned potential PET-MAD and D3(BJ), 2 runs (233 atoms): 3,364 to 3,599 s each on 16 vCPUs (AMD EPYC).", "r²SCAN+rVV10 relaxation of a molecule in our DFT code, with the learned potential PET-MAD choosing the steps (3 atoms): 17 s on 8 vCPUs (AMD EPYC).", "r²SCAN+rVV10 single point of a molecule in our DFT code, with a search for lower electronic states (3 atoms): 13 s on 8 vCPUs (AMD EPYC).", "r²SCAN+rVV10 search for saddles and their ends in our DFT code, with the learned potential PET-MAD choosing the steps, 2 runs (233 atoms): 16,545 to 31,328 s each on 16 vCPUs (AMD EPYC, Intel Xeon Platinum 8259CL).", "search for the lowest product with the learned potential PET-MAD and D3(BJ) (233 atoms): 360 s on 16 vCPUs (Intel Xeon).", "rev-vdW-DF2 single point of a molecule in our DFT code, with a search for lower electronic states (3 atoms): 9 s on 8 vCPUs (AMD EPYC).", "RPBE single point of a molecule in our DFT code, with a search for lower electronic states (3 atoms): 5 s on 8 vCPUs (AMD EPYC).", "HSE06-D3(BJ) single point of a molecule in our DFT code, with a search for lower electronic states (3 atoms): 10 s on 8 vCPUs (AMD EPYC).", "ωB97M-V single point of a molecule in our DFT code, with a search for lower electronic states (3 atoms): 30 s on 8 vCPUs (AMD EPYC).", "rev-vdW-DF2 single point in our DFT code, with a search for lower electronic states, 2 runs (230 to 233 atoms): 120 to 281 s each on 16 vCPUs (AMD EPYC).", "RPBE single point in our DFT code, with a search for lower electronic states, 2 runs (230 to 233 atoms): 92 to 184 s each on 16 vCPUs (AMD EPYC).", "HSE06-D3(BJ) single point in our DFT code, with a search for lower electronic states, 2 runs (230 to 233 atoms): 25 to 27 s each on one H200.", "ωB97M-V single point in our DFT code, with a search for lower electronic states, 2 runs (230 to 233 atoms): 81 to 102 s each on one H200.", "r²SCAN+rVV10 force constants by finite differences in our DFT code, 2 runs (230 to 233 atoms): 1,136 to 3,523 s each on 16 vCPUs (AMD EPYC).", "r²SCAN+rVV10 force constants by finite differences in our DFT code (3 atoms): 33 s on 8 vCPUs (AMD EPYC)."]}